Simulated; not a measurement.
{"formula": "LiYbPb", "space_group": "P-6m2", "property": "magnetic ground state among collinear orders", "method": {"name": "r²SCAN", "program": "dft", "known_error": "On compounds of Ce, Yb and the actinides in our tests, it told rightly whether a magnet has a net moment or is an antiferromagnet in 29 of 41, and gave moments to 30 of 43 that have no magnetic order."}, "notes": ["The moments are spins alone, and a site's is that within a sphere whose radius is about 0.4 of its atom's shortest bond.", "A label such as Yb1 counts that element's sites, in the structure's order.", "The values with spin–orbit coupling rest on a further run, with no atom moved and the spins started along c. All the others leave it out.", "r²SCAN binds trivalent Yb too weakly, by about 0.6 eV for each Yb atom beyond its usual error, and divalent YbCl₂ by 0.4, in our tests against measurement. It also puts Yb's filled 4f levels too high, which narrows the gap of a compound of divalent Yb or closes it."], "caution": "Some of these results are doubtful; see the notes after them.", "values": {"magnetic_order": "antiferromagnetic", "kind_of_order_is_decided_in_this_method": true, "net_moment_μB_per_formula_unit": 0.0, "site_moments_μB": {"Yb1": [0.22, -0.22], "Yb2": [0.22, -0.22]}, "with_spin_orbit": {"sizes_of_spin_moments_μB": {"Yb": 0.14}}, "without_it_on_the_same_k_points": {"sizes_of_spin_moments_μB": {"Yb": 0.21}}, "list_of_orders": [{"order": "the ground state's order (spins opposed in all of the Yb2–Yb2 pairs at 3.60 Å, all of the Yb1–Yb2 pairs at 3.60 Å and 2/3 of the Yb1–Yb1 pairs at 4.87 Å)", "energy_meV_per_magnetic_atom": -5.8}, {"order": "spins opposed in none of the Yb2–Yb2 pairs at 3.60 Å, all of the Yb1–Yb2 pairs at 3.60 Å and 2/3 of the Yb1–Yb1 pairs at 4.87 Å", "energy_meV_per_magnetic_atom": -5.4}, {"order": "spins opposed in all of the Yb2–Yb2 pairs at 3.60 Å, none of the Yb1–Yb2 pairs at 3.60 Å and 2/3 of the Yb1–Yb1 pairs at 4.87 Å", "energy_meV_per_magnetic_atom": -5.3}, {"order": "parallel spins", "energy_meV_per_magnetic_atom": 0}]}, "structure": {"cell": {"a": 4.872, "c": 10.8}, "sites": [["Li", "1a", 0, 0, 0], ["Li", "2h", "1/3", "2/3", 0.3052], ["Yb", "1f", "2/3", "1/3", 0.5], ["Yb", "2i", "2/3", "1/3", 0.1666], ["Pb", "1c", "1/3", "2/3", 0], ["Pb", "2g", 0, 0, 0.344]], "relaxed_in": "r²SCAN", "starting_structure": "a measured one from the Crystallography Open Database"}, "ground_state": {"method": "r²SCAN", "program": "dft", "energy_above_hull_meV_per_atom": 0}, "notes_on_the_results": {"notes": ["By their coarse meshes of k-points, the list's energies can be several meV off.", "Learned potentials relaxed some other structures of this formula and put them higher, and DFT didn't calculate them, so one may still be lower.", "Spins are opposed in all of the Yb2–Yb2 pairs at 3.60 Å and in all of the Yb1–Yb2 pairs at 3.60 Å. The spins form alternating (101) layers, 1.3 Å apart. DFT often gives a metal weak moments that the real one lacks, so this one's may not be real.", "This is the lowest state found from ten collinear starts. The list's distances and energies, per Yb, are from rougher runs with fewer k-points, on the structure relaxed from parallel spins. With the full k-points, and relaxed only where that promised a gain, this state lies 5.7 meV per Yb below parallel spins. Relaxing this order promised next to no gain, so its structure is the one to which the parallel start relaxed. The list leaves out further states, from −5.2 up.", "Spin–orbit coupling takes the ground state's density of states at the Fermi level from 1.24 to 4.25 per eV per atom. So large a change may come from a sharp peak, and is then unreliable."]}}